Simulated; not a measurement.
{"series": "A molecule parts over two of the surface's atoms (the proton's relay: none; the surface: W(110), with half a layer of O in threefold hollows (2×1); the atoms to which its halves are drawn: W and O)", "what_changes": "the etchant", "about": "These values are gathered from the members' own records, and the series may have further members that aren't given here. A pair of members is compared in the methods that have both. The methods disagree on it if two put it in opposite orders, each by more than any stated margin, and it's otherwise too close to tell if one is within that margin. Signs are counted likewise. A percentage is null where the mean size is within the margin. Agreement between methods doesn't show that they're right.", "quantities": [{"quantity": "the largest rise on the whole way from the reactants to the products, any desorption included, in eV", "methods_and_checks": ["Plane-wave PAW DFT on slabs in the DFT code, with no zero-point terms. A learned potential proposed the structures, r²SCAN+rVV10 converged them, and any other method is a single point on those. This sort of step hasn't been checked against measurements. Where 17 saddles from the same search were set against experiments, mostly for small molecules on silicon and metals, r²SCAN+rVV10's energy from the gas was off by 0.38 eV on average (70% of their mean size), and too low in 16. In a related check of 14 measured bonds of H, O, Cl and I atoms to metals, r²SCAN+rVV10 overbound by a mean 12% (28% in the four with a halogen), where RPBE erred by 5%. RPBE has no dispersion term, so can put a state that dispersion binds, as it does a large adsorbed molecule, far too high. The methods' agreement is therefore also counted without it."], "members": [{"member": "HBr", "note": "No saddle was found.", "r²SCAN+rVV10": 0.0}, {"member": "HCl", "note": "No saddle was found.", "r²SCAN+rVV10": 0.0}, {"member": "HF", "r²SCAN+rVV10": 0.03, "rev-vdW-DF2": 0.05, "RPBE": 0.16}]}, {"quantity": "the adsorption energy, in eV", "methods_and_checks": ["Plane-wave PAW DFT on slabs in the DFT code, with no zero-point terms. A learned potential proposed the structures, r²SCAN+rVV10 converged them, and any other method is a single point on those. This sort of step hasn't been checked against measurements. Where 17 saddles from the same search were set against experiments, mostly for small molecules on silicon and metals, r²SCAN+rVV10's energy from the gas was off by 0.38 eV on average (70% of their mean size), and too low in 16. In a related check of 14 measured bonds of H, O, Cl and I atoms to metals, r²SCAN+rVV10 overbound by a mean 12% (28% in the four with a halogen), where RPBE erred by 5%. RPBE has no dispersion term, so can put a state that dispersion binds, as it does a large adsorbed molecule, far too high. The methods' agreement is therefore also counted without it."], "members": [{"member": "HBr", "r²SCAN+rVV10": -0.38, "rev-vdW-DF2": -0.31, "RPBE": 0.15}, {"member": "HCl", "r²SCAN+rVV10": -0.35, "rev-vdW-DF2": -0.28, "RPBE": 0.12}, {"member": "HF", "r²SCAN+rVV10": -0.43, "rev-vdW-DF2": -0.31, "RPBE": 0.06}], "agreement": {"margin": 0.03, "all methods but RPBE": {"on_each_member's_sign": {"agree": 3, "disagree": 0}, "on_each_pair's_order": {"agree": 0, "disagree": 0, "too_close_to_tell": 3}}, "all methods": {"on_each_member's_sign": {"agree": 0, "disagree": 3}, "on_each_pair's_order": {"agree": 0, "disagree": 0, "too_close_to_tell": 3}}, "rev-vdW-DF2 against r²SCAN+rVV10": {"on_each_member's_sign": {"agree": 3, "disagree": 0}, "on_each_pair's_order": {"agree": 0, "disagree": 0, "too_close_to_tell": 3}, "mean_difference": 0.0867, "mean_absolute_difference_as_percent_of_the_mean_size": 22.4, "mean_absolute_difference_in_changes_between_members_as_percent_of_their_mean_size": 62.5}, "RPBE against r²SCAN+rVV10": {"on_each_member's_sign": {"agree": 0, "disagree": 3}, "on_each_pair's_order": {"agree": 2, "disagree": 0, "too_close_to_tell": 1}, "mean_difference": 0.497, "mean_absolute_difference_as_percent_of_the_mean_size": 128.4, "mean_absolute_difference_in_changes_between_members_as_percent_of_their_mean_size": 75.0}}}, {"quantity": "the reaction energy, in eV", "methods_and_checks": ["Plane-wave PAW DFT on slabs in the DFT code, with no zero-point terms. A learned potential proposed the structures, r²SCAN+rVV10 converged them, and any other method is a single point on those. This sort of step hasn't been checked against measurements. Where 17 saddles from the same search were set against experiments, mostly for small molecules on silicon and metals, r²SCAN+rVV10's energy from the gas was off by 0.38 eV on average (70% of their mean size), and too low in 16. In a related check of 14 measured bonds of H, O, Cl and I atoms to metals, r²SCAN+rVV10 overbound by a mean 12% (28% in the four with a halogen), where RPBE erred by 5%. RPBE has no dispersion term, so can put a state that dispersion binds, as it does a large adsorbed molecule, far too high. The methods' agreement is therefore also counted without it."], "members": [{"member": "HBr", "note": "Its path ends as Br (on 3 W) + H (on 1 O).", "r²SCAN+rVV10": -1.4, "rev-vdW-DF2": -1.17, "RPBE": -0.44}, {"member": "HCl", "note": "Its path ends as Cl (on 3 W) + H (on 1 O).", "r²SCAN+rVV10": -1.26, "rev-vdW-DF2": -1.03, "RPBE": -0.32}, {"member": "HF", "note": "Its path ends as F (on 1 W) + H (on 1 O). It's to the lowest product found, which is at another bond or site than the path. The path's own is -0.76 eV in r²SCAN+rVV10. r²SCAN+rVV10 chose that product, and in RPBE the record's other one is lower. The lowest product found is F (on 2 W) + H (on 1 O). ", "r²SCAN+rVV10": -0.85, "rev-vdW-DF2": -0.61, "RPBE": -0.11}], "agreement": {"margin": 0.03, "all methods but RPBE": {"on_each_member's_sign": {"agree": 3, "disagree": 0}, "on_each_pair's_order": {"agree": 3, "disagree": 0}}, "all methods": {"on_each_member's_sign": {"agree": 3, "disagree": 0}, "on_each_pair's_order": {"agree": 3, "disagree": 0}}, "rev-vdW-DF2 against r²SCAN+rVV10": {"on_each_member's_sign": {"agree": 3, "disagree": 0}, "on_each_pair's_order": {"agree": 3, "disagree": 0}, "mean_difference": 0.233, "mean_absolute_difference_as_percent_of_the_mean_size": 19.9, "mean_absolute_difference_in_changes_between_members_as_percent_of_their_mean_size": 1.8}, "RPBE against r²SCAN+rVV10": {"on_each_member's_sign": {"agree": 3, "disagree": 0}, "on_each_pair's_order": {"agree": 3, "disagree": 0}, "mean_difference": 0.88, "mean_absolute_difference_as_percent_of_the_mean_size": 75.2, "mean_absolute_difference_in_changes_between_members_as_percent_of_their_mean_size": 40.0}}}]}